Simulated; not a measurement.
{"formula": "Ge3As2Se6", "space_group": "R-3m", "property": "point defect", "of": {"defect": "Se vacancy", "site": ["Se", "6c", 0, 0, 0.1919]}, "method": {"name": "DD-RSH-CAM supercell at one k-point, with the atoms held where r²SCAN+rVV10 left them after a search in PBEsol, and corrected for its size", "program": "VASP 6.6.1, with our DFT code for the band gap and the permittivities, and pydefect 0.10.1 for the correction", "known_error": "Seven anion vacancies' levels were 0.2 eV from measured ones on average."}, "notes": ["Those differ slightly, which adds to the error of any difference between the runs, and can by itself fail a check.", "Only the nearest neighbours are listed, so longer bonds may be left out."], "caution": "Some of these results are doubtful; see the notes after them.", "structure": {"cell": {"a": 3.868, "c": 57.085}, "sites": [["Ge", "3a", 0, 0, 0], ["Ge", "6c", 0, 0, 0.2751], ["As", "6c", 0, 0, 0.4504], ["Se", "6c", 0, 0, 0.0863], ["Se", "6c", 0, 0, 0.1919], ["Se", "6c", 0, 0, 0.3621]], "relaxed_in": "r²SCAN+rVV10", "starting_structure": "a calculated one from the Alexandria database"}, "values": {"host_band_gap_eV": 0.48, "stable_charges": [2, 0], "further_charges_may_be_stable": true, "transition_levels": [{"charges": "+2/0", "above_valence_band_eV": 0.12, "below_conduction_band_eV": 0.36}]}, "ground_state": {"method": "r²SCAN+rVV10", "program": "our DFT code", "energy_above_hull_meV_per_atom": 112, "magnetic_order": "none"}, "notes_on_the_results": {"notes": ["Charges from +2 to 0 were calculated, in a supercell of 77 atoms whose images lie 10.2 Å apart. There, at one mean-value k-point, away from Γ, VASP relaxed nine defect structures with PBEsol, and then, with r²SCAN+rVV10, the best at each charge that the defect held. A relaxation stops, often at its first step in the second functional, once it is predicted to gain under 4 meV more in the first or 8 meV in the second, and that gain is counted. One that runs out of steps may have up to 50 meV left. The size correction (after Kumagai and Oba) uses a static permittivity taken as 52 to over 200 by axis. In our DFT code's perturbation theory with r²SCAN a polar vibration is imaginary, at 87i cm⁻¹, perhaps only for want of k-points, and that vibration is taken as real and very soft. That functional gives this crystal a direct gap of only 0.44 eV, so the permittivity is a rough one, from a coarse k-mesh that avoids the points of high symmetry. Of three sites it is on the one that is lowest at a charge of +2, by 0.27 and 0.40 eV in PBEsol. Its other charges were started only there, and on another site its levels may differ.", "VASP then ran DD-RSH-CAM on three of the defect's structures and on the perfect cell, with the atoms held. Those are the states that were stable in r²SCAN or might become so, and the hybrid hasn't tested any other charge. The valence-band top is the perfect cell's highest level, moved by r²SCAN's step from its k-point to the true top, and the gap of 0.5 eV is DD-RSH-CAM's by our DFT code. DD-RSH-CAM's share of exact exchange falls from 100% at short range to 2% at long range, which is the inverse of the crystal's electronic permittivity, and is half way between at 0.4 Å.", "As the Fermi level rises through the gap, the defect's charge goes from +2 to 0. (+2/0) lies 0.12 eV above the valence-band top and 0.36 eV below the conduction-band bottom. It takes more than one electron at once (negative U), and there the charge +1 lies 0.32 eV higher. No negative state was found to be stable in the gap.", "Counting from the valence-band top, the study from r²SCAN+rVV10's energies, in HSE06's gap of 0.6 eV, has (+2/0) at 0.03 eV. That puts (+2/0) 0.54 eV below HSE06's conduction-band bottom.", "At a charge of +2, its 3 nearest As (at first 2.63 Å away) move by up to 0.4 Å outwards. At a charge of 0, one As atom nearby moves 1.0 Å, and then has 2 Se at 2.43 to 2.46 Å and 1 As at 2.62 Å, while 3 other As atoms move 0.5 to 0.7 Å.", "No run was made at a negative charge, since the search stops where PBEsol shows no level of the defect's own for more electrons, so such a state isn't ruled out. That near the valence-band top, and at so high a charge, (+2/0) may not lie in the gap at all, given the error of the correction for the cell's size. Not every starting structure settled in the search for a distortion that traps an electron at a charge of +2, so a lower state at a charge of +1 may have been missed.", "The remaining notes are on the crystal's structure and ground state.", "In r²SCAN+rVV10, a gap as narrow as this crystal's is often half the real one, or less."]}, "run_times": {"this_property": ["Our DFT code, r²SCAN DFPT permittivity and Born charges with their ground state (11 atoms, 196 k-points, 392-point k-mesh for the density and further k-points of its own for the field's response): 1.8 min on 16 vCPUs (AMD EPYC).", "Our DFT code, RPA@r²SCAN dielectric matrix at one q-point with its ground state (11 atoms, 4 k-points, 1,029 empty bands, 150 eV screening cutoff): 19 s on 16 vCPUs (AMD EPYC).", "Our DFT code, DD-RSH-CAM single point (11 atoms, 64 k-points): 56 s on 16 vCPUs (AMD EPYC).", "Our DFT code, DD-RSH-CAM's screened stand-in single point with band energies (11 atoms, 64 k-points, bands at 6 k-points): 2.1 min on 16 vCPUs (AMD EPYC).", "Our DFT code, r²SCAN single point, 2 runs (11 atoms): 5 s (49 k-points) and 13 s (196 k-points) on 4 vCPUs (AMD EPYC).", "Our DFT code, r²SCAN single point with band energies, 3 runs (11 atoms, 121 k-points): from 9 s (bands at 42 k-points) to 19 s (bands at 65 k-points) on 4 vCPUs (AMD EPYC), summing to 38 s.", "Our DFT code, r²SCAN single point with band energies (11 atoms, 121 k-points, bands at 69 k-points): 5 s on 16 vCPUs (AMD EPYC).", "Our DFT code, HSE06 single point with band energies (11 atoms, 64 k-points, bands at 6 k-points): 2.3 min on 16 vCPUs (AMD EPYC).", "Our DFT code, r²SCAN single point with band energies (11 atoms, 100 k-points, bands at 4 k-points): 9 s on 4 vCPUs (AMD EPYC).", "Our DFT code, r²SCAN DFPT permittivity and Born charges with their ground state (11 atoms, 49 k-points): 4.0 min on 16 vCPUs (AMD EPYC).", "Our DFT code, r²SCAN DFPT Γ-point phonons with their ground state (11 atoms, 49 k-points): 13 min on 16 vCPUs (AMD EPYC).", "pydefect, finite-size charge corrections, 10 runs: 2 to 5 s each on 4 vCPUs, summing to 25 s.", "Its runs, timed or not, include those on the perfect crystal, and the semilocal search for the defect's structures."]}}